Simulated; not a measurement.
{"step": "Mo(PhEt)* + O* → Mo* + cyclo[C(CH2CH3)(O)CHCHCHCHCH]*", "abbreviations": {"PhEt": "ethylbenzene, C8H10"}, "face": "Mo(110)", "about": "Part of a network of reactions for the thermal atomic layer deposition of Mo on itself. The slab was cut from the crystal at rev-vdW-DF2's lattice (a = 3.149 Å), and is 6.7 Å thick, with its lowest 50% of atoms held. In rev-vdW-DF2's tests of this slab with Cl, CO and an adatom, a finer k-mesh than the energies' moved an energy of adsorption by up to 0.03 eV (1.5%), a wider cell (where the site was the same) by 0.02 eV (0.8%), and more held layers by 0.02 eV (0.9%), where the percentages are of those energies' mean size. ", "method": "Plane-wave PAW DFT in our DFT code. rev-vdW-DF2 made the structures and vibrations, from starts that learned potentials proposed, and r²SCAN+rVV10, optB88-vdW and RPBE are single points on those structures. optB88-vdW is close kin to rev-vdW-DF2, so their agreement shows little, and RPBE has no dispersion, so it binds large fragments too weakly. A star marks what is adsorbed. Each fragment is alone in its cell on a clean face, where a film that grows is crowded and rough. Energies are electronic, with no zero-point energy unless they say so. The slab is Mo100, with its lowest 50 atoms held, in a cell of 1.75 nm² by 25 Å, with a dipole correction. Its k-mesh is 2×2 shifted for structures and 3×3 for energies, which are extrapolated from a Gaussian smearing of 0.2 eV. Each energy had a search for lower electronic states. rev-vdW-DF2's also tested for a magnet, and the other methods have spin only where it found one. Wavenumbers are with the slab held still, so by the reduced mass the stretch of a bond to one of its atoms is too low, by up to about half where that atom is much the lighter. Reactants and products are each at their lowest found, and apart, from runs that aren't among those timed here. Atoms count as bonded within 1.22 times the sum of their covalent radii plus 0.1 Å, and hollows of different stacking aren't told apart.", "search": "The learned potential PET-MAD began 64 scans, and refined the lowest, which it also tried at 24 other places. Another learned potential climbed from 32 copies of the lowest tops. DFT tried 1 of the lowest paths, and a lower one may exist. Moves between sites and conformers are taken to be faster than the step. One calculator jumped between all these structures, which is the likely cause of any warning on its trajectory's energy.", "known_errors": ["Against 15 barriers of small molecules on Ru, Rh, Ir and NiAl, derived from measurements (three are those of functionals that match molecular beams, one of them RPBE), the mean absolute error was 0.41 eV (46% of the mean size) in rev-vdW-DF2, 0.50 (55%) in r²SCAN+rVV10, 0.35 (39%) in optB88-vdW and 0.16 (18%) in RPBE. On average rev-vdW-DF2 put the 7 from the gas 0.56 eV (77%) too low, the 5 splittings on the surface 0.29 eV (31%) too low and the 3 recombinations 0.28 eV (22%) too high. In rev-vdW-DF2, 29 differences between them of over 0.2 eV (0.87 on average) were 58% off, and 86% had the right sign. So rev-vdW-DF2 missed our pass mark (0.2 eV and 25%, with differences under 50% off and 85% right in sign). RPBE met it. Trends between faces are barely tested. No measured case had a halogen, a precursor or a large ligand, or was on Mo or a silicide.", "In all 26 whole reactions that were checked against tabulated enthalpies (of metal halides, carbonyls and RuO₄), all four methods put the way from the gaseous precursor to the film too far uphill, by a mean 1.6 to 1.9 eV a molecule (47% to 57% of the mean size). Their spread doesn't show this error, and how it's shared among the steps is unknown.", "A random 162 steps were searched again on PET-MAD alone, about three times as hard and from another seed. In rev-vdW-DF2 its top was over 0.1 eV lower (about 14% of a typical barrier) in 24, and that much higher in 11. Only 10 of the lower ones were converged saddles that lead to the products, and those were at most 0.5 eV lower.", "As a test of the program alone, VASP made r²SCAN+rVV10 single points on the same structures for 1099 steps of smaller fragments without spin. Its barriers differed from our DFT code's by a mean 0.004 eV (0.6% of their mean size), and by at most 0.03."], "outcome": "The top is a saddle that was converged on DFT's forces, with a negative curvature along its mode. DFT relaxations from its two sides gave the structures before and after it. Those could stop at 0.05 eV/Å, so either may be a shelf and no true minimum. It's the highest point of a path of several stages, not all of which DFT followed.", "top_above_the_reactants_eV": {"rev-vdW-DF2": 2.87, "r²SCAN+rVV10": 3.04, "optB88-vdW": 2.85, "RPBE": 2.9, "range": "0.19 eV, 7% of their mean size (0.19 eV without RPBE)"}, "reaction_energy_eV": {"rev-vdW-DF2": 1.83, "r²SCAN+rVV10": 1.91, "optB88-vdW": 1.81, "RPBE": 1.74, "range": "0.17 eV, 9% of their mean size (0.10 eV without RPBE)", "signs": "agree"}, "rates": {"about": "By transition-state theory, at kT/h over the highest in free energy of the top and the two sides, with no tunnelling, diffusion or count of equivalent paths. Where two fragments meet, a constant is per site, and is to be multiplied by both coverages. The adsorbate's atoms vibrate harmonically on a rigid slab, with imaginary modes and those under 50 cm⁻¹ raised to that, which understates the entropy of what is loosely bound.", "°C": [200, 300, 400], "forward": {"rev-vdW-DF2_zero_point_change_to_the_top_eV": 0.03, "rev-vdW-DF2_prefactor_over_the_top_at_300_°C_per_s": "2.5e+12", "log10_rate_constant_per_s": {"rev-vdW-DF2": [-18.4, -13.0, -9.3], "r²SCAN+rVV10": [-20.2, -14.5, -10.5], "optB88-vdW": [-18.2, -12.9, -9.1], "RPBE": [-18.8, -13.4, -9.5], "range": [2.0, 1.6, 1.4], "range_without_RPBE": [2.0, 1.6, 1.4]}}, "backward": {"rev-vdW-DF2_zero_point_change_to_the_top_eV": -0.02, "rev-vdW-DF2_prefactor_over_the_top_at_300_°C_per_s": "3.1e+12", "log10_rate_constant_per_s": {"rev-vdW-DF2": [1.6, 3.5, 4.9], "r²SCAN+rVV10": [0.7, 2.7, 4.2], "optB88-vdW": [1.6, 3.5, 4.8], "RPBE": [0.3, 2.4, 3.9], "range": [1.3, 1.1, 1.0], "range_without_RPBE": [0.9, 0.8, 0.7]}}}, "in_rev-vdW-DF2": {"apart": {"Mo(PhEt)*": "Mo to 4 Mo; C to 1 Mo (×3); C to 3 Mo; C to 2 Mo (×2)", "O*": "O to 3 Mo", "Mo*": "Mo to 4 Mo", "cyclo[C(CH2CH3)(O)CHCHCHCHCH]*": "O to 2 Mo; C to 2 Mo (×3); C to 1 Mo (×2)"}, "along_the_path": {"before": {"eV_against_the_top_on_the_structures_mesh": -0.52, "parting_Mo1–C16_Å": 2.44, "forming_C9–O20_Å": 1.61, "bonded": "Mo to 4 Mo; C to 1 Mo (×4); C to 3 Mo; O to 3 Mo"}, "top": {"eV_against_the_top_on_the_structures_mesh": 0.0, "parting_Mo1–C16_Å": 3.29, "forming_C9–O20_Å": 1.48, "bonded": "Mo to 4 Mo; C to 1 Mo (×3); C to 2 Mo (×3); O to 2 Mo"}, "after": {"eV_against_the_top_on_the_structures_mesh": -0.8, "parting_Mo1–C16_Å": 4.73, "forming_C9–O20_Å": 1.48, "bonded": "Mo to 4 Mo; C to 1 Mo (×3); C to 2 Mo (×3); O to 2 Mo"}}, "at_the_top": {"bonds_to_the_slab_Å": {"Mo1–Mo(s)": [2.33, 2.36, 2.85, 3.3], "C9–Mo(s)": [2.64], "C10–Mo(s)": [2.3, 2.62], "C12–Mo(s)": [2.2], "C14–Mo(s)": [2.49, 2.5], "C16–Mo(s)": [2.25], "C18–Mo(s)": [2.38, 2.5], "O20–Mo(s)": [2.07, 2.13]}, "own_bonds_Å": {"C2–C6": 1.53, "C6–C9": 1.54, "C9–C10": 1.52, "C10–C12": 1.46, "C12–C14": 1.45, "C14–C16": 1.46, "C9–C18": 1.56, "C16–C18": 1.46, "C9–O20": 1.48}, "bader_charge_e": -1.73, "bader_charges_e": {"Mo1": -0.04, "C2": 0.03, "C6": 0.06, "C9": 0.42, "C10": -0.28, "C12": -0.18, "C14": -0.23, "C16": -0.2, "C18": -0.29, "O20": -1.07}, "work_function_eV": {"clean": 4.84, "with_it": 4.15}, "d_band_centre_of_the_bonded_atoms_when_clean_eV": -0.2, "largest_move_of_a_slab_atom_Å": 0.28, "wavenumbers_cm-1": "45i 67 85 91 111 121 150 195 229 232 251 270 344 382 390 440 502 512 532 560 591 664 698 730 766 776 830 854 876 907 916 929 985 1016 1042 1058 1075 1087 1158 1223 1251 1282 1292 1313 1324 1335 1364 1428 1448 1453 2824 2845 2925 2937 2951 2963 2985 3005 3015 3019", "structure_Å": "Mo1 0.00 0.00 1.82; C2 3.09 3.61 4.98; H3 2.07 3.18 4.94; H4 2.99 4.70 4.84; H5 3.49 3.43 5.98; C6 4.00 2.99 3.92; H7 4.11 1.91 4.09; H8 5.01 3.43 3.98; C9 3.51 3.18 2.48; C10 3.42 4.64 2.05; H11 4.30 5.23 2.40; C12 2.15 5.33 2.21; H13 2.09 6.36 2.59; C14 0.93 4.55 2.08; H15 0.00 5.12 2.32; C16 0.89 3.12 2.35; H17 0.18 2.78 3.12; C18 2.17 2.43 2.20; H19 2.22 1.44 2.68; O20 4.50 2.47 1.64; Mo(s) -0.39 -2.77 0.07; Mo(s) -1.41 -0.25 -0.01; Mo(s) 0.59 2.31 0.27; Mo(s) 1.47 -0.27 0.00; Mo(s) 3.19 2.18 0.05; Mo(s) 5.05 4.98 0.03; Mo(s) 2.33 4.97 0.05; Mo(s) -0.44 4.95 0.03; Mo(s) 5.97 2.33 0.09"}}, "notes": ["Whatever has over nine atoms other than H is in a wider cell than the rest. Each energy is taken against its own cell's clean slab."], "notes_on_the_results": {"doubts": ["Mo(PhEt)* has a ring that lies on the slab, and holds its Mo by only one carbon, so it's well on the way to splitting."]}, "run_times": ["a search for a fragment's poses with the learned potential PET-MAD (119 atoms): 906 s on 16 vCPUs (AMD EPYC).", "a search for a step's saddles with the learned potential PET-MAD (120 atoms): 4,025 s on 16 vCPUs (AMD EPYC).", "rev-vdW-DF2 search for a saddle and its ends in our DFT code, with the learned potential PET-MAD choosing the steps (120 atoms): 1,796 s on 16 vCPUs (AMD EPYC).", "rev-vdW-DF2 relaxation of a slab in our DFT code (100 atoms): 112 s on 16 vCPUs (AMD EPYC).", "rev-vdW-DF2 single point on a slab in our DFT code, with a search for lower electronic states, 3 runs (100 to 120 atoms): 64 to 865 s each on 16 vCPUs (AMD EPYC).", "r²SCAN+rVV10 single point on a slab in our DFT code, with a search for lower electronic states, 2 runs (100 to 120 atoms): 253 to 363 s each on 16 vCPUs (AMD EPYC).", "optB88-vdW single point on a slab in our DFT code, with a search for lower electronic states, 2 runs (100 to 120 atoms): 78 to 163 s each on 16 vCPUs (AMD EPYC).", "RPBE single point on a slab in our DFT code, with a search for lower electronic states, 2 runs (100 to 120 atoms): 63 to 124 s each on 16 vCPUs (AMD EPYC).", "searches for saddles and their ends with a learned potential, and not DFT (120 atoms): 10 s on one shared H100.", "rev-vdW-DF2 force constants of an adsorbate by finite differences in our DFT code, 4 runs (120 atoms): 1,419 to 1,553 s each on 16 vCPUs (AMD EPYC)."]}